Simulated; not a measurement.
{"formula": "ScNb", "space_group": "P2_1/m", "property": "Bader charges", "method": {"name": "r²SCAN, with Bader's analysis of the density", "program": "our DFT code", "known_error": "In our tests on over 100 crystals, our DFT code's and VASP's mean charges of an element differed by 0.01 e in the median, and by about 0.3 e at most, in perchlorates, where our DFT code's match a calculation with all the electrons."}, "notes": ["A Bader charge is not an oxidation state: in a salt it's usually smaller, and in an alloy it also counts how the atoms share the space.", "Our own script averages the atoms' charges, and gives any maximum of the density on a bond between two like atoms of a non-metal or metalloid to those atoms.", "Electrons between the atoms, as in an electride, count as an atom's unless the density has a maximum there."], "structure": {"cell": {"a": 2.985, "b": 4.784, "c": 5.958, "beta": 103.62}, "sites": [["Sc", "2e", 0.1799, 0.25, 0.3546], ["Nb", "2e", 0.4212, 0.25, 0.8813]], "relaxed_in": "r²SCAN", "starting_structure": "a calculated one from the Alexandria database"}, "values": {"mean_charges_e": {"Sc": 1.22, "Nb": -1.22}, "mean_basin_volumes_Å3": {"Sc": 13.1, "Nb": 28.2}}, "ground_state": {"method": "r²SCAN", "program": "our DFT code", "energy_above_hull_meV_per_atom": 105, "magnetic_order": "none"}, "run_times": {"this_property": ["Our DFT code, r²SCAN single point with Bader charges (4 atoms, 2,574 k-points): 15 s on 16 vCPUs (Intel Xeon)."]}}